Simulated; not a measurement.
{"formula": "Ag8Zn", "space_group": "I4/mmm", "property": "optical response and colour of a metal", "method": {"name": "r²SCAN", "program": "dft", "known_error": "In our tests on 21 metals, its reflectance near 633 nm missed the measured one by 4 percentage points in the median, but by 19 to 28 in copper, TiN and AuAl₂, and in an earlier test by 38 in VN."}, "notes": ["The spectrum is that of independent particles, without local fields or spin–orbit coupling. The free electrons' damping isn't calculated, but taken as 0.1 eV. The transitions between bands are smeared by 0.1 eV, and their lifetimes, which would smooth peaks and dips, are left out.", "A reflectance is a flat surface's at normal incidence, and the colour is that of its mirror reflection in daylight. They and ε are means over polarisations. The film is free-standing and has that mean ε, and the sunlight is AM1.5G. The sphere is far smaller than the wavelength, and a value for a range is a mean over photon energy.", "r²SCAN puts the filled d bands of Ag too high, so any transitions from them begin too low, in a true metal by some tenths of an eV.", "The lowest plasmon is taken as the first energy at which ε₁ rises through zero with an ε₂ under 2, or under 5 if that zero is sharp."], "values": {"unscreened_plasma_energy_of_free_electrons_eV": 8.29, "least_unscreened_plasma_energy_over_polarisations_eV": 8.15, "polarisation_of_plasmon_and_onset": "none, as they are those of the mean ε", "lowest_plasmon_eV": null, "interband_onset_eV": null, "reflectance_percent": {"450 nm": 91, "550 nm": 95, "633 nm": 96, "650 nm": 96}, "permittivity_at_633_nm": {"ε1": -19, "ε2": 2.0}, "interband_ε2": {"0.5 eV": 61, "0.75 eV": 16, "1 eV": 6.8, "1.25 eV": 3.7, "1.5 eV": 2.3, "2 eV": 1.0, "3 eV": 0.84, "5 eV": 4.0}, "plasmonic_quality_−ε1/ε2_at_633_nm": 9.5, "colour_CIELAB": {"L*": 98, "a*": -1, "b*": 4, "C*": 4}, "sunlight_absorbed_by_an_opaque_piece_percent": 8, "daylight_through_a_10_nm_film_percent": 54, "width_of_hyperbolic_range_eV": 0.0, "absorption_of_a_small_sphere_in_water_um2_per_um3": {"400 to 700 nm": 51, "700 to 1350 nm": 0.53}, "mean_interband_ε2_from_800_to_2500_nm": 12}, "structure": {"cell": {"a": 8.642, "c": 4.075}, "sites": [["Ag", "8h", 0.336, 0.336, 0], ["Ag", "8i", 0.3309, 0, 0], ["Zn", "2a", 0, 0, 0]], "relaxed_in": "r²SCAN", "starting_structure": "a calculated one from the Alexandria database"}, "ground_state": {"method": "r²SCAN", "program": "dft", "energy_above_hull_meV_per_atom": 8, "magnetic_order": "none"}, "notes_on_the_results": {"notes": ["The free electrons' plasma energy is 8.29 eV (8.2 across c and 8.5 along c). The mean ε₁ first rises through zero at 3.38 eV, but with an ε₂ of 3.4 that is too damped to count as a plasmon. With such a loss a zero counts only if its width is under a fifth of its energy, and this one's width is 1.98 eV. The mean ε has no plasmon up to 23 eV. By axis, the lowest plasmons are: 7.15 eV (a zero at 3.40 eV is too damped) across c and none under 8 eV (a zero at 3.36 eV is too damped) along c.", "Up to 8 eV, the mean ε₂ of the transitions between bands has a local peak of 5.2 at 3.9 eV. It is already over 1 at 0.3 eV, the lowest energy that is looked at, so no onset is given. But it falls under 1 higher up. Counting only energies below 5 eV, it stays there longest from 2.01 eV, and that stretch ends at 3.05 eV.", "Between 0.5 and 5 eV, a small sphere of it in water absorbs with its most prominent peak at 2.95 eV, where its cross-section for each volume is 317 μm² per μm³ and ε is −3.5 + 0.95i for the polarisation that absorbs most. The sphere's plasmon needs ε₁ near −3.5 and a small ε₂."]}, "run_times": {"this_property": ["r²SCAN single point with independent-particle optics (9 atoms, 375 k-points, 131 bands, k·p interpolation between the k-points): 90 s on 4 vCPUs (AMD EPYC)."]}}